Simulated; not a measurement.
{"formula": "ZrPd3", "space_group": "P6_3/mmc", "property": "relaxed structure and ground state", "method": {"name": "PBE+D3", "program": "dft", "in_general": "The crystal is relaxed with density functional theory in a plane-wave PAW code, using PBE+D3, with spin. That is PBE, a GGA functional, with the D3(BJ) correction for dispersion forces. DFT starts from a learned potential's guess (PET-MAD or PET-OMat) where that lies near the starting structure, and from the starting structure too where the guess goes far. A few collinear magnetic orders are tried wherever a moment survives, and the relaxation keeps the starting symmetry unless such an order lowers it. All this is at 0 K, for perfectly ordered crystals, without zero-point energy, spin–orbit coupling or a Hubbard U."}, "structure": {"cell": {"a": 5.614, "c": 9.226}, "sites": [["Zr", "2a", 0, 0, 0], ["Zr", "2c", "1/3", "2/3", 0.25], ["Pd", "6g", 0.5, 0, 0], ["Pd", "6h", 0.8306, 0.6612, 0.25]], "relaxed_in": "PBE+D3", "starting_structure": "a measured one from the Crystallography Open Database", "before_relaxation": {"space_group": "P6_3/mmc", "cell": {"a": 5.612, "c": 9.235}, "sites": [["Zr", "2a", 0, 0, 0], ["Zr", "2c", "1/3", "2/3", 0.25], ["Pd", "6g", 0.5, 0, 0], ["Pd", "6h", 0.833, 0.666, 0.25]]}}, "values": {"volume_Å3_per_atom": 15.74, "density_g_per_cm3": 10.83, "formation_energy_eV_per_atom": -0.856, "band_gap_eV": 0.0, "magnetic_order": "none"}, "measured": ["Measured at an unlisted temperature: a = 5.612 Å and c = 9.235 Å (Transactions of the Metallurgical Society of AIME 215, 976, 1959; COD 1523504). The relaxed volume is the same. In the measured cell, the relaxed fractional coordinates put every atom within 0.03 Å of its measured place."], "notes_on_the_results": {"notes": ["Relaxed ZrPd₃: space group P6_3/mmc, 16 atoms in the primitive cell, 15.74 Å³ per atom, 10.83 g/cm³", "Neighbours: Zr1 has 12 Pd (6 at 2.81 and 6 at 2.83 Å) [cuboctahedron]. Zr2 has 12 Pd (6 at 2.81 and 6 at 2.82 Å) [anticuboctahedron]. Pd1 has 8 Pd at 2.81 Å and 4 Zr (2 at 2.81 and 2 at 2.82 Å) [cuboctahedron]. Pd2 has 8 Pd (2 at 2.76, 4 at 2.81 and 2 at 2.85 Å) and 4 Zr (2 at 2.81 and 2 at 2.83 Å) [anticuboctahedron]. The shortest Zr–Zr distance is 3.98 Å.", "Formation energy: −0.856 eV per atom, from hcp Zr (space group P6_3/mmc) and fcc Pd (space group Fm-3m).", "Magnetism: no moments. No lower state came from starting with parallel spins.", "Band gap (PBE+D3): none, so it is a metal. Its electrons could fill whole bands, but these overlap the next by at least 1.08 eV. The density of states at the Fermi level, averaged over about 0.1 eV, is 0.21 per eV per atom."]}, "run_times": {"this_calculation": ["PBE+D3 single point, 5 runs (16 atoms): from 10 s (48 k-points, spin-polarised) to 29 s (486 k-points) on 4 vCPUs (AMD EPYC), summing to 88 s.", "PBE+D3 relaxation (16 atoms, 196 k-points, 6 steps): 10 s on 16 vCPUs (AMD EPYC).", "PBE+D3 single point with band energies (16 atoms, 245 k-points, bands at 90 k-points): 12 s on 16 vCPUs (AMD EPYC).", "s-dftd3, D3 dispersion energies at several volumes (16 atoms): 1 s on 4 vCPUs (AMD EPYC).", "Together these used 12 vCPU-minutes."]}}